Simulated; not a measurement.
{"formula": "Mo12Al3Si", "space_group": "Pmmm", "property": "optical response and colour of a metal", "method": {"name": "r²SCAN", "program": "dft", "known_error": "In our tests on 21 metals, its reflectance near 633 nm missed the measured one by 4 percentage points in the median, but by 19 to 28 in copper, TiN and AuAl₂, and in an earlier test by 38 in VN."}, "notes": ["The spectrum is that of independent particles, without local fields or spin–orbit coupling. The free electrons' damping isn't calculated, but taken as 0.1 eV. The transitions between bands are smeared by 0.1 eV, and their lifetimes, which would smooth peaks and dips, are left out.", "A reflectance is a flat surface's at normal incidence, and the colour is that of its mirror reflection in daylight. They and ε are means over polarisations. The film is free-standing and has that mean ε, and the sunlight is AM1.5G. The sphere is far smaller than the wavelength, and a value for a range is a mean over photon energy.", "The lowest plasmon is taken as the first energy at which ε₁ rises through zero with an ε₂ under 2, or under 5 if that zero is sharp. The strongest peak of energy loss can lie far higher. Over 8 eV ε₁ often grazes zero, so the plasmon can be many eV wide, and another zero could have counted. Its energy hasn't been tested against measurement."], "structure": {"cell": {"a": 4.932, "b": 4.932, "c": 9.86}, "sites": [["Mo", "2i", 0.2505, 0, 0], ["Mo", "2j", 0.2513, 0, 0.5], ["Mo", "2r", 0, 0.5, 0.1248], ["Mo", "2r", 0, 0.5, 0.3761], ["Mo", "4v", 0.5, 0.2508, 0.2523], ["Al", "1f", 0.5, 0.5, 0], ["Al", "2q", 0, 0, 0.25], ["Si", "1h", 0.5, 0.5, 0.5]], "relaxed_in": "r²SCAN", "starting_structure": "a calculated one from the Materials Project"}, "values": {"unscreened_plasma_energy_of_free_electrons_eV": 4.37, "least_unscreened_plasma_energy_over_polarisations_eV": 4.07, "polarisation_of_plasmon_and_onset": "along a", "lowest_plasmon_eV": 21.76, "interband_onset_eV": null, "reflectance_percent": {"450 nm": 56, "550 nm": 59, "633 nm": 59, "650 nm": 59}, "permittivity_at_633_nm": {"ε1": 4.2, "ε2": 32}, "interband_ε2": {"0.5 eV": 54, "0.75 eV": 56, "1 eV": 50, "1.25 eV": 45, "1.5 eV": 38, "2 eV": 31, "3 eV": 24, "5 eV": 14}, "colour_CIELAB": {"L*": 81, "a*": -1, "b*": 2, "C*": 3}, "sunlight_absorbed_by_an_opaque_piece_percent": 38, "daylight_through_a_10_nm_film_percent": 13, "width_of_hyperbolic_range_eV": 0.0, "absorption_of_a_small_sphere_in_water_um2_per_um3": {"400 to 700 nm": 9.2, "700 to 1350 nm": 3.4}, "mean_interband_ε2_from_800_to_2500_nm": 48}, "ground_state": {"method": "r²SCAN", "program": "dft", "energy_above_hull_meV_per_atom": 1, "magnetic_order": "none"}, "notes_on_the_results": {"notes": ["The free electrons' plasma energy is 4.37 eV (4.5 along a, 4.5 along b and 4.1 along c). The plasmon is given for light polarised along a, where the crystal conducts best. That polarisation's ε₁ first rises through zero at 0.66 eV, but with an ε₂ of 57 that is too damped to count as a plasmon. The lowest zero that is sharp, or has little loss, is the plasmon at 21.76 eV.", "For light polarised along a, the ε₂ of the transitions between bands is already over 1 at 0.3 eV, the lowest energy that is looked at, so no onset is given. A clear window, in which it stays under 1 just above the plasmon, is looked for only where the plasmon lies under 5 eV.", "The absorption of a small sphere of it in water has no strong, clear peak between 0.5 and 5 eV, but rises to 34 μm² per μm³ by 5 eV. The sphere's plasmon needs ε₁ near −3.5 and a small ε₂.", "From 2.45 eV to 2.57 eV, ε₁ is negative for one polarisation and positive for another. But to count as hyperbolic it has to be larger in size than ε₂ in both, and no such range is 0.05 eV wide. Within that stretch it comes nearest at 2.47 eV, where ε is 0.10 + 28i along a, 0.16 + 28i along b and −0.18 + 28i along c."]}, "run_times": {"this_property": ["r²SCAN single point with independent-particle optics (16 atoms, 280 k-points, 140-point k-mesh for the optics, 229 bands, k·p interpolation between the k-points): 75 s on 16 vCPUs (AMD EPYC)."]}}